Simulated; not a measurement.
{"formula": "Ba2RhIr", "space_group": "R3m", "property": "plasma frequency and Fermi velocity", "method": {"name": "r²SCAN+rVV10", "program": "The DFT code and BoltzTraP2 26.3.1", "known_error": "In our tests on 28 metals, its plasma frequencies missed the measured ones by 13% in the median and were mostly too high, most of all in the magnets Fe and FeSn, at 1.7 and 2.6 times the measured."}, "notes": ["BoltzTraP2 interpolated the bands from 169 irreducible k-points. The sums over the Fermi surface are at 300 K, without spin–orbit coupling. The plasma frequency is Drude's, unscreened. All electrons are taken to have one mean free path λ, which isn't calculated. Correlations that make electrons heavier are left out.", "These are the figures of the magnetic order that is given, and can change much with that order.", "The remaining notes are on the crystal's structure and ground state.", "The magnetic orders were compared without spin–orbit coupling, which is strong on Rh, and can change which is lowest.", "r²SCAN+rVV10 can give a metal moments that are too large, or that the real one lacks, and can choose the wrong order."], "values": {"plasma_frequency_eV": 2.67, "rms_fermi_velocity_1e5_m_per_s": 3.57, "resistivity_times_mean_free_path_1e-16_ohm_m2": 28.0, "lowest_plasma_frequency_eV": 1.43, "highest_plasma_frequency_eV": 3.11, "resistivity_times_mean_free_path_along_best_axis_1e-16_ohm_m2": 20.0, "resistivity_times_mean_free_path_along_worst_axis_1e-16_ohm_m2": 145, "spin_polarisation_of_current_percent": 17}, "structure": {"cell": {"a": 4.38, "c": 25.591}, "sites": [["Ba", "3a", 0, 0, 0], ["Ba", "3a", 0, 0, 0.1635], ["Rh", "3a", 0, 0, 0.4149], ["Ir", "3a", 0, 0, 0.7485]], "relaxed_in": "r²SCAN+rVV10", "starting_structure": "a calculated one from the Alexandria database"}, "ground_state": {"method": "r²SCAN+rVV10", "program": "dft", "energy_above_hull_meV_per_atom": 37, "magnetic_order": "ferromagnetic"}, "notes_on_the_results": {"notes": ["The plasma frequency is 3.11 eV in the ab plane and 1.43 along c, with a root mean square of 2.67.", "The resistivity times λ is 20.0 × 10⁻¹⁶ Ω m² in the ab plane and 145 along c, with a harmonic mean of 28.0.", "The mean plasma frequency is 2.05 eV for the majority spin and 1.72 eV for the minority spin, which add in squares. In these sums the two spins have 0.21 and 0.55 states per eV and atom, with root-mean-square velocities of 5.19 and 2.70 × 10⁵ m/s. With one relaxation time, the current's spin polarisation is 17%, in favour of the majority spin."]}, "run_times": {"this_property": ["r²SCAN+rVV10 single point with band energies, 3 runs (4 atoms, 1,936 k-points, spin-polarised): from 27 s (bands at 66 k-points) to 42 s (bands at 320 k-points) on 16 vCPUs (AMD EPYC), summing to 1.8 min.", "BoltzTraP2, band interpolation and Boltzmann transport, 2 runs (4 atoms, 9 bands): 8 s (66 irreducible k-points) and 8 s (169 irreducible k-points) on 4 vCPUs (AMD EPYC).", "Together these used 29 vCPU-minutes."]}}